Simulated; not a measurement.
{"formula": "ScZr14Ta", "space_group": "Amm2", "property": "relaxed structure and formation energy", "method": {"name": "r²SCAN", "program": "dft", "known_error": "On alloys and other crystals with few anions or none in our tests, it missed measured formation enthalpies by 0.05 eV per atom and volumes by 1.5% on average. Its competing phases and elements may have used any of our builds. Put on one zero, their energies agreed within 0.13 meV per atom in nine of ten, but about one magnetic run in fifty ended in another state."}, "notes": ["A learned potential took the relaxation's first steps, and DFT finished it. No distortion of lower symmetry was looked for, except any that an order of spins or orbitals brings, so the crystal may be unstable against one.", "The values with spin–orbit coupling rest on a further run, with no atom moved. All the others leave it out.", "The hull is built from a list of measured and predicted phases of these elements, in the same method. Most of those were relaxed by a learned potential and then loosely by DFT, which in a few left the potential's cell as it was.", "In our tests the cohesive energies of 22 transition metals missed by 0.4 eV per atom on average, and a compound carries its elements' errors in proportion.", "The states at the Fermi level are averaged over about 0.1 eV.", "A label such as Zr1 counts that element's sites, in the structure's order.", "Our list of phases has no other structure of this formula, so none was compared."], "values": {"formation_energy_eV_per_atom": 0.081, "energy_above_hull_meV_per_atom": 93, "cohesive_energy_eV_per_atom": 5.65, "band_gap_eV": 0.0, "states_at_fermi_level_per_eV_per_atom": 1.16, "unenhanced_sommerfeld_coefficient_mJ_per_K2_per_mol_of_atoms": 2.72, "density_g_per_cm3": 6.75, "volume_Å3_per_atom": 23.1, "magnetic_order": "none", "formation_energy_with_spin_orbit_eV_per_atom": 0.081, "band_gap_with_spin_orbit_eV": 0.0, "states_at_fermi_level_with_spin_orbit_per_eV_per_atom": 1.16, "dimensions_of_bonding": 3, "is_polar": true, "nearest_neighbours_Å": {"Zr–Ta": 2.97, "Zr–Zr": 3.02, "Sc–Zr": 3.14}, "neighbours": {"Sc": "12 Zr at 3.14 to 3.39 Å [distorted cuboctahedron]", "Zr1": "12 Zr at 3.11 to 3.41 Å [distorted cuboctahedron]", "Zr2": "10 Zr at 3.02 to 3.20 Å", "Zr3": "1 Ta at 3.00 Å, 9 Zr at 3.13 to 3.41 Å and 1 Sc at 3.14 Å", "Zr4": "10 Zr at 3.02 to 3.21 Å and 1 Sc at 3.39 Å", "Zr5": "2 Ta at 3.09 and 3.21 Å, 2 Sc at 3.14 and 3.15 Å and 9 Zr at 3.15 to 3.63 Å", "Zr6": "13 Zr (11 at 3.11 to 3.28 and 2 at 3.69 Å)", "Zr7": "1 Ta at 2.97 Å, 11 Zr at 3.06 to 3.69 Å and 1 Sc at 3.27 Å", "Ta": "10 Zr at 2.97 to 3.21 Å"}, "shortest_distances_of_other_pairs_Å": {"Sc–Ta": 3.99}, "lowest_mixture_of_other_formulas": [{"formula": "ScZr8", "space_group": "P6/mmm", "share_of_atoms": 0.562, "formation_energy_eV_per_atom": -0.02, "structure_is_by_analogy": true}, {"formula": "Zr", "share_of_atoms": 0.375}, {"formula": "Ta", "space_group": "P-42_1m", "share_of_atoms": 0.062, "formation_energy_eV_per_atom": -0.01, "lies_below_the_elements_reference": true, "structure_is_from": "the Materials Project"}], "energy_above_that_mixture_meV_per_atom": 93}, "structure": {"cell": {"a": 9.685, "b": 7.903, "c": 9.656}, "sites": [["Sc", "2a", 0, 0, 0], ["Zr", "2b", 0.5, 0, 0.006], ["Zr", "2b", 0.5, 0, 0.5647], ["Zr", "4c", 0.2287, 0, 0.2309], ["Zr", "4c", 0.2702, 0, 0.7762], ["Zr", "4d", 0, 0.2117, 0.7247], ["Zr", "4e", 0.5, 0.2074, 0.2797], ["Zr", "8f", 0.2448, 0.2143, 0.5027], ["Ta", "2a", 0, 0, 0.4406]], "relaxed_in": "r²SCAN", "before_relaxation": {"source": "a calculated one from the Alexandria database", "space_group": "Amm2", "cell": {"a": 9.655, "b": 7.868, "c": 9.683}, "sites": [["Sc", "2a", 0, 0, 0], ["Zr", "2b", 0.5, 0, 0.0168], ["Zr", "2b", 0.5, 0, 0.5674], ["Zr", "4c", 0.232, 0, 0.2373], ["Zr", "4c", 0.2659, 0, 0.779], ["Zr", "4d", 0, 0.2168, 0.7278], ["Zr", "4e", 0.5, 0.2127, 0.2872], ["Zr", "8f", 0.2448, 0.2181, 0.5076], ["Ta", "2a", 0, 0, 0.4476]]}}, "notes_on_the_results": {"notes": ["The formation energy is relative to hcp Sc (ferromagnetic in r²SCAN, unlike the real metal; the moments lower that metal by about 40 meV per Sc atom), ω-Zr (lower in r²SCAN than its usual form) and bcc Ta.", "No lower state came from starting with parallel or opposed spins."]}, "run_times": {"relaxation_and_ground_state": ["The learned potential PET-MAD, first guess at the structure, which DFT may not use (16 atoms): 12 s on 4 vCPUs (AMD EPYC).", "r²SCAN single point, 2 runs (16 atoms): 30 s (96 k-points, light settings) and 69 s (32 k-points, spin-polarised) on 4 vCPUs (Intel Xeon).", "r²SCAN single point, 21 runs (16 atoms): from 13 s to 66 s (both of those: 96 k-points, spin-polarised, light settings) on 16 vCPUs, summing to 9.1 min.", "r²SCAN relaxation (16 atoms, 108 k-points, 10 steps): 70 s on 16 vCPUs (Intel Xeon).", "r²SCAN single point with band energies (16 atoms, 144 k-points, bands at 147 k-points): 66 s on 16 vCPUs (Intel Xeon).", "r²SCAN single point with density of states (16 atoms, 63 k-points, 504-point k-mesh for the density of states): 12 s on 16 vCPUs (AMD EPYC).", "r²SCAN+SOC single point with density of states (16 atoms, 63 k-points, 504-point k-mesh for the density of states): 2.7 min on 16 vCPUs (Intel Xeon).", "Together these used 3.9 vCPU-hours."]}}